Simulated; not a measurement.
{"formula": "Sb2S3", "space_group": "C2/m", "property": "point defect", "of": {"defect": "S vacancy", "site": ["S", "4i", 0.4301, 0, 0.1468]}, "method": {"name": "r²SCAN+rVV10 supercell at one k-point, searched from several starting structures in PBEsol, corrected for its size, and set against HSE06's band edges", "program": "VASP 6.6.1, with our DFT code for the band edges and the permittivity, and pydefect 0.10.1 for the correction", "known_error": "Seven anion vacancies' levels were 0.6 eV from measured ones on average; formation energies were 0.5 eV off for Schottky and Frenkel pairs, nearly all in halides, and a like calculation of neutral oxygen vacancies was 0.8 eV off."}, "notes": ["Charges from +2 to −4 were calculated, in a supercell of 50 atoms whose images lie 9.5 Å apart. There, at one mean-value k-point, away from Γ, VASP relaxed 24 defect structures with PBEsol, and then, with r²SCAN+rVV10, the best at each charge that the defect held. A relaxation stops, often at its first step in the second functional, once it is predicted to gain under 4 meV more in the first or 8 meV in the second, and that gain is counted. One that runs out of steps may have up to 50 meV left. The size correction (after Kumagai and Oba) uses a static permittivity of 7 to 92 by axis. Of three sites it is on the one that is lowest at a charge of +2, by 0.72 and 0.89 eV in PBEsol. Its other charges were started only there, and on another site its levels may differ.", "The remaining notes are on the crystal's structure and ground state.", "The gap in r²SCAN+rVV10 is typically 20 to 30% too narrow, by our tests."], "caution": "Some of these results are doubtful; see the notes after them.", "values": {"host_band_gap_eV": 1.76, "stable_charges": [2, 1, 0, -2], "further_charges_may_be_stable": true, "transition_levels": [{"charges": "+2/+1", "above_valence_band_eV": 1.16, "below_conduction_band_eV": 0.61}, {"charges": "+1/0", "above_valence_band_eV": 1.17, "below_conduction_band_eV": 0.6}, {"charges": "0/-2", "above_valence_band_eV": 1.23, "below_conduction_band_eV": 0.54}], "formation_energy_with_fermi_level_at_valence_band_top_eV": {"+2": -1.07, "+1": 0.09, "0": 1.25, "-1": 2.6, "-2": 3.7}, "formation_energy_with_fermi_level_in_mid_gap_eV": 0.69, "growth_for_these_energies": {"favours_the_defect": "most", "chemical_potentials_from_elements_at_0_K_eV": {"S": -0.44}, "in_equilibrium_with": ["solid SbS (structure by analogy)"]}, "opposite_growth": {"chemical_potentials_from_elements_at_0_K_eV": {"S": -0.16}, "in_equilibrium_with": ["solid SbS₂ (structure by analogy)"], "adds_to_formation_energy_eV": 0.28}, "unpaired_electrons": {"+2": 0, "+1": 1, "0": 0, "-2": 0}, "capture_of_a_carrier": {"charge_before": -2, "captures": "hole", "zero_phonon_line_eV": 1.11, "relaxation_energy_eV": 0.28, "mean_phonon_energy_meV": null, "huang_rhys_factor": null, "classical_barrier_to_nonradiative_capture_eV": null, "emission_peak_if_radiative_eV": 0.82, "emission_width_at_300_K_eV": 0.29}}, "structure": {"cell": {"a": 14.374, "b": 3.793, "c": 9.482, "beta": 97.82}, "sites": [["Sb", "4i", 0.0068, 0, 0.2928], ["Sb", "4i", 0.2461, 0, 0.6832], ["S", "4i", 0.1509, 0, 0.1715], ["S", "4i", 0.3533, 0, 0.5034], ["S", "4i", 0.4301, 0, 0.1468]], "relaxed_in": "r²SCAN+rVV10", "starting_structure": "a guess, made by putting other elements into another crystal's structure, and relaxing or resizing it with learned potentials"}, "ground_state": {"method": "r²SCAN+rVV10", "program": "our DFT code", "energy_above_hull_meV_per_atom": 41, "magnetic_order": "none"}, "notes_on_the_results": {"notes": ["Aligned by the mean electrostatic potential, HSE06's valence-band top lies 0.26 eV below r²SCAN+rVV10's, and its conduction-band bottom 0.16 eV above r²SCAN+rVV10's, whose gap is 1.34 eV with the supercell's settings. These values leave out spin–orbit coupling, which narrows the ground state's gap by 0.04 eV. Unless it is said below, a deep level stays put while those edges move, so its depth changes by that edge's shift.", "The level (0/−2) takes more than one electron at once (negative U), and there the charge −1 lies 0.12 eV higher.", "At a charge of +2, its 2 nearest Sb (at first 2.51 Å away) move about 0.4 Å outwards. At a charge of +1, with one unpaired electron and 59% of the atoms' spin on one Sb, its 2 nearest Sb (at first 2.51 Å away) move by up to 0.4 Å outwards. At a charge of 0, its 2 nearest Sb (at first 2.51 Å away) move about 0.05 Å inwards. At a charge of −2, one Sb atom nearby moves 3.2 Å, into the empty site, and then has 1 S at 2.51 Å and 1 Sb at 2.85 Å. At a charge of −4, one Sb atom nearby moves 3.1 Å, into the empty site, and then has 3 Sb at 2.86 to 3.13 Å and 2 S at 3.34 to 3.43 Å.", "At a charge of −2 the defect can capture a hole from the valence-band top, which frees 1.11 eV. The atoms then rearrange, by 33.2 amu^½ Å in mass-weighted distance, and give 0.28 eV to phonons, so the emission peaks at 0.82 eV. Of that relaxation, 0.07 eV is the correction for the cell's size, mostly for the ions' polarisation beyond it. The motion and its forces are only those within the cell. An atom moves by 1.5 Å or more, so that distance is too long if a like site lies nearer. By the forces that set off that motion, the phonons' mean energy is 17 meV, and so the Huang–Rhys factor is 17. That makes the band 0.16 eV wide at half its height in the cold, and 0.29 eV at 300 K. The two states' parabolas cross 0.60 eV up, which is the classical barrier to capture without light. Any error in HSE06's gap passes into these energies. This capture is at the level (−1/−2), 1.11 eV above the valence-band top and 0.66 eV below the conduction-band bottom. That isn't among the levels above, since the state at a charge of −1 misses being stable by 0.12 eV where it comes nearest. In that state, with one unpaired electron and 66% of the atoms' spin on two Sb, its 2 nearest Sb (at first 2.51 Å away) move about 0.2 Å inwards. One pair of parabolas doesn't describe so long a move, so the phonons' energy, the Huang–Rhys factor and the barrier can't be trusted. In our tests in GaN, this method's emission peaks were 0.15 to 0.9 eV too low.", "At a charge of −4 the defect has more electrons than its kind usually holds. The extra electrons may be trapped on the host's atoms beside it, and no run shows whether they would be lower if trapped far away.", "A charge more negative than −2 would be unusual for this defect, and isn't counted. With the Fermi level at the conduction-band bottom, Sb on S's site and a distant vacancy of Sb together cost 0.7 eV less, so there this vacancy may turn into such a pair. Whether a charge more negative than −2 is stable isn't known, since that turns on an energy that this method can't give.", "These numbers aren't settled, and are only for information. With the Fermi level at the valence-band top, the formation energy came out at 5.12 eV at a charge of −3 and 6.39 eV at −4. Counted from the valence-band top, the runs put the level (−2/−4) at 1.34 eV.", "With the Fermi level less than 0.54 eV above the valence-band top its energy is below zero, so it would form until it had pushed the Fermi level back.", "The charge +1 is stable by only 0.01 eV, which is within this method's error, so it may not be stable at all. At a charge of −4 it has in effect become Sb on S's site beside a vacancy of Sb. No barrier to that change was calculated, so a plain vacancy may persist, with other levels. Only the nearest neighbours are listed, so longer bonds may be left out.", "The remaining notes are on the crystal's structure and ground state.", "Started from a learned potential's guess instead, DFT relaxes the crystal into another form, with space group C2/m and 24.91 Å³ per atom, which is 13 meV per atom lower.", "The crystal lies 41 meV per atom above another structure of this formula, one from the Materials Project in space group Pnma."]}, "run_times": {"this_property": ["Our DFT code, r²SCAN single point, 2 runs (10 atoms): 8 s (40 k-points) and 14 s (144 k-points) on 4 vCPUs (AMD EPYC).", "Our DFT code, r²SCAN single point with band energies (10 atoms, 40 k-points, bands at 98 k-points): 8 s on 16 vCPUs (AMD EPYC).", "Our DFT code, r²SCAN single point with band energies, 4 runs (10 atoms): from 8 s (40 k-points, bands at 10 k-points) to 21 s (80 k-points, bands at 4 k-points) on 4 vCPUs (AMD EPYC), summing to 55 s.", "Our DFT code, HSE06 single point with band energies (10 atoms, 60 k-points, bands at 6 k-points): 2.8 min on 16 vCPUs (AMD EPYC).", "Our DFT code, r²SCAN DFPT Γ-point phonons, permittivity and Born charges with their ground state (10 atoms, 108 k-points, further k-points of its own for the field's response): 50 s on 16 vCPUs (AMD EPYC).", "Our DFT code, r²SCAN DFPT Γ-point phonons with their ground state (10 atoms, 432 k-points): 79 s on 16 vCPUs (AMD EPYC).", "pydefect, finite-size charge corrections, 28 runs: 2 to 4 s each on 4 vCPUs, summing to 76 s.", "Its runs, timed or not, include those on the perfect crystal, and any on an element, but not those behind its hull of competing phases."]}}